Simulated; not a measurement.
{"formula": "Y3Ir3Zn", "space_group": "Cmcm", "property": "relaxed structure and formation energy", "method": {"name": "r²SCAN", "program": "our DFT code", "known_error": "On alloys and other crystals with few anions or none in our tests, it missed measured formation enthalpies by 0.05 eV per atom and volumes by 1.5% on average. Its competing phases and elements may have used any of our builds. Put on one zero, their energies agreed within 0.13 meV per atom in nine of ten, but about one magnetic run in fifty ended in another state."}, "notes": ["A learned potential took the relaxation's first steps, and DFT finished it. No distortion of lower symmetry was looked for, except any that an order of spins or orbitals brings, so the crystal may be unstable against one.", "The values with spin–orbit coupling rest on a further run, with no atom moved. All the others leave it out. In our tests on six compounds, our DFT code and VASP differed by 0.01 eV per atom on average in the coupling's effect on the formation energy.", "The hull is built from a list of measured and predicted phases of these elements, in the same method. Most of those were relaxed by a learned potential and then loosely by DFT, which in a few left the potential's cell as it was.", "In our tests the cohesive energies of 22 transition metals missed by 0.4 eV per atom on average, and a compound carries its elements' errors in proportion.", "The states at the Fermi level are averaged over about 0.1 eV.", "A label such as Y1 counts that element's sites, in the structure's order.", "The formation energy is relative to hcp Y (ferromagnetic in r²SCAN, unlike the real metal; the moments lower that metal by about 40 meV per Y atom), fcc Ir and hcp Zn.", "Our list of phases has no other structure of this formula, so none was compared."], "structure": {"cell": {"a": 4.148, "b": 10.144, "c": 13.656}, "sites": [["Y", "4c", 0, 0.0164, 0.25], ["Y", "8f", 0, 0.3002, 0.1037], ["Ir", "4c", 0, 0.734, 0.25], ["Ir", "8f", 0, 0.4094, 0.5903], ["Zn", "4a", 0, 0, 0]], "relaxed_in": "r²SCAN", "before_relaxation": {"source": "a calculated one from the Alexandria database", "space_group": "Cmcm", "cell": {"a": 4.185, "b": 10.213, "c": 13.717}, "sites": [["Y", "4c", 0, 0.0166, 0.25], ["Y", "8f", 0, 0.3008, 0.1037], ["Ir", "4c", 0, 0.7351, 0.25], ["Ir", "8f", 0, 0.4094, 0.5912], ["Zn", "4a", 0, 0, 0]]}}, "values": {"formation_energy_eV_per_atom": -0.836, "energy_above_hull_meV_per_atom": 12, "cohesive_energy_eV_per_atom": 5.87, "band_gap_eV": 0.0, "states_at_fermi_level_per_eV_per_atom": 0.54, "unenhanced_sommerfeld_coefficient_mJ_per_K2_per_mol_of_atoms": 1.26, "density_g_per_cm3": 10.5, "volume_Å3_per_atom": 20.52, "magnetic_order": "none", "formation_energy_with_spin_orbit_eV_per_atom": -0.823, "band_gap_with_spin_orbit_eV": 0.0, "states_at_fermi_level_with_spin_orbit_per_eV_per_atom": 0.57, "dimensions_of_bonding": 3, "is_polar": false, "nearest_neighbours_Å": {"Ir–Zn": 2.58, "Ir–Ir": 2.62, "Y–Ir": 2.86}, "neighbours": {"Y1": "7 Ir (1 at 2.86, 2 at 3.03 and 4 at 3.10 Å), 2 Zn at 3.42 Å and 6 Y (2 at 3.50 and 4 at 3.62 Å)", "Y2": "6 Ir at 2.87 to 2.98 Å, 3 Zn (2 at 3.23 and 1 at 3.36 Å) and 5 Y (1 at 3.50, 2 at 3.62 and 2 at 3.66 Å)", "Ir1": "2 Ir at 2.62 Å and 7 Y (1 at 2.86, 4 at 2.96 and 2 at 3.03 Å)", "Ir2": "2 Zn at 2.58 Å, 2 Ir at 2.62 and 3.08 Å and 6 Y at 2.87 to 3.10 Å", "Zn": "4 Ir at 2.58 Å and 8 Y (4 at 3.23, 2 at 3.36 and 2 at 3.42 Å) [distorted icosahedron]"}, "lowest_mixture_of_other_formulas": [{"formula": "Y2Ir2Zn", "space_group": "Immm", "share_of_atoms": 0.714, "formation_energy_eV_per_atom": -0.843, "structure_is_from": "OQMD"}, {"formula": "Y4Ir3", "space_group": "R-3m", "share_of_atoms": 0.2, "formation_energy_eV_per_atom": -0.859, "structure_is_from": "Alexandria"}, {"formula": "YIr2", "space_group": "Fd-3m", "share_of_atoms": 0.086, "formation_energy_eV_per_atom": -0.872, "structure_is_from": "the Materials Project"}], "energy_above_that_mixture_meV_per_atom": 12}, "notes_on_the_results": {"notes": ["The relaxed crystal is itself among the listed phases, one from Alexandria.", "No lower state came from starting with parallel spins."]}, "run_times": {"relaxation_and_ground_state": ["The learned potential PET-MAD, first guess at the structure, which DFT may not use (14 atoms): 10 s on 4 vCPUs (Intel Xeon).", "Our DFT code, r²SCAN single point, 5 runs (14 atoms): from 13 s (40 k-points, spin-polarised) to 57 s (324 k-points) on 4 vCPUs, summing to 2.3 min.", "Our DFT code, r²SCAN relaxation (14 atoms, 180 k-points, 6 steps): 31 s on 4 vCPUs (Intel Xeon 6975P-C).", "Our DFT code, r²SCAN single point with band energies (14 atoms, 160 k-points, bands at 147 k-points): 35 s on 4 vCPUs (Intel Xeon 6975P-C).", "Our DFT code, r²SCAN single point with density of states (14 atoms, 96 k-points, 768-point k-mesh for the density of states): 44 s on 4 vCPUs (Intel Xeon 6975P-C).", "Our DFT code, r²SCAN+SOC single point with density of states (14 atoms, 96 k-points, 768-point k-mesh for the density of states): 1.8 min on 16 vCPUs (Intel Xeon).", "Together these used 45 vCPU-minutes."]}}